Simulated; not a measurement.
{"formula": "LiPd2O4", "space_group": "Imma", "property": "refractive index and optical absorption", "method": {"name": "r²SCAN by independent particles, moved to HSE06's gap, without excitons, local fields, phonons or spin–orbit coupling", "program": "dft", "known_error": "We have no test on magnets, and in our tests on 54 other crystals with direct gaps over 1.2 eV, it missed the refractive index measured below the gap by 3% on average."}, "notes": ["The onsets share the error of HSE06's gap. In our one test on a magnet of a 4d or 5d metal HSE06's gap was about 2 eV wider than the measured one, and in 44 magnetic insulators of 3d metals it missed by 0.7 eV on average.", "The remaining notes are on the crystal's structure and ground state.", "r²SCAN can choose the wrong magnetic order, or give one to a crystal that really has none."], "caution": "Some of these results are doubtful; see the notes after them.", "values": {"refractive_index_at_long_wavelengths": 2.61, "electronic_permittivity": 6.8, "refractive_index_at_589_nm": 2.91, "refractive_index_at_589_nm_by_polarisation": {"along a": 2.78, "along b": 2.87, "along c": 3.07}, "birefringence_at_long_wavelengths": 0.116, "birefringence_at_589_nm": 0.289, "abbe_number": null, "onset_of_direct_absorption_at_1_per_μm_eV": 2.37, "onset_above_band_gap_eV": 0.31, "onset_of_direct_absorption_at_10_per_μm_eV": 2.55, "direct_absorption_at_589_nm_per_μm": 0, "efficiency_of_an_ideal_solar_cell_0.5_μm_thick_by_direct_absorption_percent": 13.3}, "structure": {"cell": {"a": 5.935, "b": 5.987, "c": 8.995}, "sites": [["Li", "4e", 0, 0.25, 0.6398], ["Pd", "4a", 0, 0, 0], ["Pd", "4c", 0.25, 0.25, 0.25], ["O", "8h", 0, 0.0228, 0.2224], ["O", "8i", 0.2255, 0.25, 0.9954]], "relaxed_in": "r²SCAN", "starting_structure": "a calculated one from the Alexandria database"}, "ground_state": {"method": "r²SCAN", "program": "dft", "energy_above_hull_meV_per_atom": 37, "magnetic_order": "antiferromagnetic"}, "notes_on_the_results": {"notes": ["Every transition is moved up by 1.39 eV, which makes the least direct gap 2.24 eV, as in HSE06. The band gap in HSE06 is 2.06 eV, and without phonons nothing is absorbed between the two.", "The transition across r²SCAN's least direct gap is forbidden or nearly so: its Kane energy 2|p|²/m is under 0.01 eV. The first transition at that point whose mean Kane energy is 1 eV or more lies 2.52 eV higher.", "The polarisations' onsets lie close together: their spread, from where one reaches 1 per μm to where all do, is 0.06 eV.", "Up to 9 eV, the mean ε₂, smoothed by 0.1 eV, has peaks of 4.0 at 2.7 eV, 9.8 at 4.6 eV and 3.0 at 8.6 eV.", "The mean index rises by 0.5887 from 656 to 486 nm, for an Abbe number of 3.2, which doesn't count, since the crystal absorbs at or near those wavelengths.", "Sunlight (AM1.5G) offers 13.3 mA/cm² above the band gap of 2.06 eV, of which a film 500 nm thick on a mirror, with no reflection at its front, absorbs 8.3 by direct transitions. With only the radiative loss of a perfect absorber with that gap, a film's efficiency would be 13.3%. That is as uncertain as the absorption near the edge.", "The shift exceeds the gap that it corrects, so the strength of the absorption near the edge is uncertain. Where that absorption is strong, the index is uncertain too, even at long wavelengths. In a magnet one shift for all transitions is crude, and those within an ion's own shell, which colour many such crystals, are missing.", "The remaining notes are on the crystal's structure and ground state.", "Without a U, the gap in r²SCAN of a compound with moments on an open d shell can be several times too narrow."]}, "run_times": {"this_property": ["HSE06 single point with band energies (28 atoms, 24 k-points, bands at 6 k-points, spin-polarised): 2.2 min on 16 vCPUs (Intel Xeon).", "r²SCAN single point with independent-particle optics (28 atoms, 150 k-points, 75-point k-mesh for the optics, 240 bands, k·p interpolation between the k-points, spin-polarised): 97 s on 16 vCPUs (Intel Xeon).", "r²SCAN single point with independent-particle optics (28 atoms, 150 k-points, 1 k-point for the optics, 75 empty bands, spin-polarised): 1.7 min on 16 vCPUs (Intel Xeon).", "Together these used 89 vCPU-minutes."]}}